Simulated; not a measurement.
{"formula": "Zr2CS", "space_group": "P6_3/mmc", "property": "vacancy", "of": {"defect": "C vacancy", "charge": 0}, "method": {"name": "r²SCAN supercell, relaxed in a fixed cell", "program": "dft", "known_error": "In 25 pure metals the vacancy's energy was 0.3 eV from the measured one on average and up to 1.1 eV off; no alloy or metallic compound was checked, and of magnetic compounds only two oxides, whose O vacancies were 0.3 and 0.9 eV too high."}, "notes": ["It is in a supercell of 72 atoms that repeats every 10.3 Å.", "In the compound the chemical potential of C is at most its element's, and wherever it is lower, the vacancy costs less by as much."], "caution": "Some of these results are doubtful; see the notes after them.", "values": {"formation_energy_with_its_atom_put_in_its_element_eV": 3.34, "the_same_with_no_atom_moved_eV": 3.53, "element_as": "graphite (space group P6_3/mmc)", "change_of_net_moment_muB": 0.0}, "structure": {"cell": {"a": 3.427, "c": 12.2}, "sites": [["Zr", "4f", "1/3", "2/3", 0.6003], ["C", "2a", 0, 0, 0], ["S", "2c", "1/3", "2/3", 0.25]], "relaxed_in": "r²SCAN", "starting_structure": "a measured one from the Crystallography Open Database"}, "ground_state": {"method": "r²SCAN", "program": "dft", "energy_above_hull_meV_per_atom": 0, "magnetic_order": "none"}, "notes_on_the_results": {"notes": ["The energy with no atom moved is rough, since it adds the gain by relaxing as found on the relaxation's coarser k-points.", "Relaxing moves the nearest atoms: 6 Zr by 0.06 Å outwards.", "The final run's finer k-points lowered the vacancy's energy by 0.08 eV, which is included. A learned potential (PET-OMat) gave DFT its first guess, and found no other low minimum by pushing the atoms around this vacancy."]}, "run_times": {"this_property": ["The learned potential PET-OMat, relaxations of a supercell with a vacancy (71 atoms, 1 defect position): 32 s on 16 vCPUs (AMD EPYC).", "r²SCAN relaxation in a fixed cell, 2 runs (3×3×3 k-mesh): 23 s (72 atoms, 4 steps) and 35 s (71 atoms, 5 steps) on 16 vCPUs (AMD EPYC).", "r²SCAN single point, 4 runs (71 atoms): from 17 s (3×3×3 k-mesh) to 79 s (3×3×3 k-mesh, spin-polarised) on 16 vCPUs (AMD EPYC), summing to 3.6 min.", "r²SCAN single point, 2 runs (8 atoms): 6 s (243 k-points) and 13 s (1,620 k-points) on 4 vCPUs (AMD EPYC).", "Together these used 84 vCPU-minutes.", "Its runs, timed or not, include those on the perfect crystal, but not any shared ones behind its element's energy."]}}